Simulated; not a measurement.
{"series": "the Ga vacancy in a stack of In₀.₅Al₀.₅As on In₀.₅Ga₀.₅As(001), by its depth at interface 1, the (001) interface of In₀.₅Ga₀.₅As under In₀.₅Al₀.₅As", "what_changes": "its depth, and with it the local bonds and strain, and the potential of any built-in field, which in a glass is an accident of this small cell", "about": "These values are gathered from the members' own records, and the series may have further members that aren't given here. A pair of members is compared in the methods that have both. The methods disagree on it if two put it in opposite orders, each by more than any stated margin, and it's otherwise too close to tell if one is within that margin. Signs are counted likewise. A percentage is null where the mean size is within the margin. Agreement between methods doesn't show that they're right.", "quantities": [{"quantity": "the level +1/0, in eV over the valence edge of In₀.₅Ga₀.₅As", "methods_and_checks": ["Plane-wave PAW DFT, with waves that fade out about a cutoff of 510 eV and end at 561, the one k-point (¼, ¼, ¼) and 0.01 eV of Gaussian smearing. The meta-GGA r²SCAN and the screened hybrid HSE06 each relaxed all the atoms, at a fixed lattice. Each cell is a periodic stack of 200 to 350 atoms or so, and a charge's images are corrected for in a model of layered dielectrics. Each charge has the lowest form that a search found near that site with the charge kept at the defect. Where a level lies outside the stack's gap, one of its charges is only metastable, and may lie several eV over a form that gives its carrier to the bands. A layer's band edges are calculated apart, in the same functional on a k-mesh, and lined up by the potential at its inner atoms. They are the bulk material's, and lack a thin layer's confinement, though a monolayer's are those of the lone sheet. A crystal's have r²SCAN's shift from spin–orbit coupling, which nothing else has, and a glass's lie in the tails of its bands. Against 10 measured levels of dangling bonds at Si and SiC under SiO₂, HSE06 was 0.58 eV off on average (28% of the gap). That failed our check, as it did no better between like cases than predicting no change. On Si its +1/0 levels were on average 0.31 eV too low (28%), and its 0/−1 levels 0.13 eV too high (12%). On SiC those of a C adatom over a second-layer C, which may not be the measured centre, were 2.01 eV too high (62%). Against 46 measured levels of main-group defects in bulk crystals, placed in the middle of such stacks' channels, HSE06 gave a value for 43, and was 0.13 eV off on average (7% of the gap). That missed our marks, but beat predicting no change between like cases. Against 24 measured levels of transition metals placed likewise, HSE06 was 0.18 eV off on average (13% of the gap). That passed our check. Against 7 measured valence offsets of heterojunctions, HSE06 was 0.12 eV off on average (23% of their size). That missed our marks, but beat predicting no change between like cases. HSE06's isotropic hyperfine couplings were a median of 22% from 9 measured ones. That missed our marks, but beat predicting no change between like cases."], "members": [{"member": "8.1 Å into the In₀.₅Ga₀.₅As from interface 1, the (001) interface of In₀.₅Ga₀.₅As under In₀.₅Al₀.₅As (at Ga61, which was bonded to four As)", "note": "In HSE06 these two charges are never the lowest together. In HSE06's charge +1 and 0 a neighbouring As has moved into the vacant site and left its own, which makes another defect. So a level between such a charge and another joins two different defects. A cell of twice the area moves HSE06's energy of charge +1 by +0.17 eV, so the values aren't converged to better than that.", "HSE06": 0.93, "HISS": 1.13, "TASK": 0.83, "r²SCAN": 0.66}, {"member": "5.1 Å into the In₀.₅Ga₀.₅As from interface 1, the (001) interface of In₀.₅Ga₀.₅As under In₀.₅Al₀.₅As (at Ga78, which was bonded to four As)", "note": "In HSE06 these two charges are never the lowest together. In HSE06's charge +3, +2, +1 and 0 a neighbouring As has moved into the vacant site and left its own, which makes another defect. So a level between such a charge and another joins two different defects. A cell of twice the area moves HSE06's energy of charge +1 by +0.16 eV, so the values aren't converged to better than that.", "HSE06": 0.93, "HISS": 1.13, "TASK": 0.82, "r²SCAN": 0.66}, {"member": "2.2 Å into the In₀.₅Ga₀.₅As from interface 1, the (001) interface of In₀.₅Ga₀.₅As under In₀.₅Al₀.₅As (at Ga93, which was bonded to four As)", "note": "In HSE06 these two charges are never the lowest together. In HSE06's charge +3, +2, +1 and 0 a neighbouring As has moved into the vacant site and left its own, which makes another defect. So a level between such a charge and another joins two different defects.", "HSE06": 0.77, "HISS": 0.98, "TASK": 0.69, "r²SCAN": 0.5}], "agreement": {"margin": 0.05, "HISS against HSE06": {"on_each_member's_sign": {"agree": 3, "disagree": 0}, "on_each_pair's_order": {"agree": 2, "disagree": 0, "too_close_to_tell": 1}, "mean_difference": 0.203, "mean_absolute_difference_as_percent_of_the_mean_size": 23.2, "mean_absolute_difference_in_changes_between_members_as_percent_of_their_mean_size": 6.3}, "TASK against HSE06": {"on_each_member's_sign": {"agree": 3, "disagree": 0}, "on_each_pair's_order": {"agree": 2, "disagree": 0, "too_close_to_tell": 1}, "mean_difference": -0.0967, "mean_absolute_difference_as_percent_of_the_mean_size": 11.0, "mean_absolute_difference_in_changes_between_members_as_percent_of_their_mean_size": 18.8}, "r²SCAN against HSE06": {"on_each_member's_sign": {"agree": 3, "disagree": 0}, "on_each_pair's_order": {"agree": 2, "disagree": 0, "too_close_to_tell": 1}, "mean_difference": -0.27, "mean_absolute_difference_as_percent_of_the_mean_size": 30.8, "mean_absolute_difference_in_changes_between_members_as_percent_of_their_mean_size": 0.0}}}, {"quantity": "the level +1/−3, in eV over the valence edge of In₀.₅Ga₀.₅As", "methods_and_checks": ["Plane-wave PAW DFT, with waves that fade out about a cutoff of 510 eV and end at 561, the one k-point (¼, ¼, ¼) and 0.01 eV of Gaussian smearing. The meta-GGA r²SCAN and the screened hybrid HSE06 each relaxed all the atoms, at a fixed lattice. Each cell is a periodic stack of 200 to 350 atoms or so, and a charge's images are corrected for in a model of layered dielectrics. Each charge has the lowest form that a search found near that site with the charge kept at the defect. Where a level lies outside the stack's gap, one of its charges is only metastable, and may lie several eV over a form that gives its carrier to the bands. A layer's band edges are calculated apart, in the same functional on a k-mesh, and lined up by the potential at its inner atoms. They are the bulk material's, and lack a thin layer's confinement, though a monolayer's are those of the lone sheet. A crystal's have r²SCAN's shift from spin–orbit coupling, which nothing else has, and a glass's lie in the tails of its bands. Against 10 measured levels of dangling bonds at Si and SiC under SiO₂, HSE06 was 0.58 eV off on average (28% of the gap). That failed our check, as it did no better between like cases than predicting no change. On Si its +1/0 levels were on average 0.31 eV too low (28%), and its 0/−1 levels 0.13 eV too high (12%). On SiC those of a C adatom over a second-layer C, which may not be the measured centre, were 2.01 eV too high (62%). Against 46 measured levels of main-group defects in bulk crystals, placed in the middle of such stacks' channels, HSE06 gave a value for 43, and was 0.13 eV off on average (7% of the gap). That missed our marks, but beat predicting no change between like cases. Against 24 measured levels of transition metals placed likewise, HSE06 was 0.18 eV off on average (13% of the gap). That passed our check. Against 7 measured valence offsets of heterojunctions, HSE06 was 0.12 eV off on average (23% of their size). That missed our marks, but beat predicting no change between like cases. HSE06's isotropic hyperfine couplings were a median of 22% from 9 measured ones. That missed our marks, but beat predicting no change between like cases."], "members": [{"member": "8.1 Å into the In₀.₅Ga₀.₅As from interface 1, the (001) interface of In₀.₅Ga₀.₅As under In₀.₅Al₀.₅As (at Ga61, which was bonded to four As)", "note": "In HSE06's charge +1 and 0 a neighbouring As has moved into the vacant site and left its own, which makes another defect. So a level between such a charge and another joins two different defects. A cell of twice the area moves HSE06's energy of charge +1 by +0.17 eV, so the values aren't converged to better than that.", "HSE06": 0.58, "HISS": 0.73, "TASK": 0.44, "r²SCAN": 0.33}, {"member": "5.1 Å into the In₀.₅Ga₀.₅As from interface 1, the (001) interface of In₀.₅Ga₀.₅As under In₀.₅Al₀.₅As (at Ga78, which was bonded to four As)", "note": "In HSE06's charge +3, +2, +1 and 0 a neighbouring As has moved into the vacant site and left its own, which makes another defect. So a level between such a charge and another joins two different defects. A cell of twice the area moves HSE06's energy of charge +1 by +0.16 eV, so the values aren't converged to better than that.", "HSE06": 0.58, "HISS": 0.73, "TASK": 0.44, "r²SCAN": 0.33}], "agreement": {"margin": 0.05, "HISS against HSE06": {"on_each_member's_sign": {"agree": 2, "disagree": 0}, "on_each_pair's_order": {"agree": 0, "disagree": 0, "too_close_to_tell": 1}, "mean_difference": 0.15, "mean_absolute_difference_as_percent_of_the_mean_size": 25.9, "mean_absolute_difference_in_changes_between_members_as_percent_of_their_mean_size": null}, "TASK against HSE06": {"on_each_member's_sign": {"agree": 2, "disagree": 0}, "on_each_pair's_order": {"agree": 0, "disagree": 0, "too_close_to_tell": 1}, "mean_difference": -0.14, "mean_absolute_difference_as_percent_of_the_mean_size": 24.1, "mean_absolute_difference_in_changes_between_members_as_percent_of_their_mean_size": null}, "r²SCAN against HSE06": {"on_each_member's_sign": {"agree": 2, "disagree": 0}, "on_each_pair's_order": {"agree": 0, "disagree": 0, "too_close_to_tell": 1}, "mean_difference": -0.25, "mean_absolute_difference_as_percent_of_the_mean_size": 43.1, "mean_absolute_difference_in_changes_between_members_as_percent_of_their_mean_size": null}}}, {"quantity": "the level 0/−1, in eV over the valence edge of In₀.₅Ga₀.₅As", "methods_and_checks": ["Plane-wave PAW DFT, with waves that fade out about a cutoff of 510 eV and end at 561, the one k-point (¼, ¼, ¼) and 0.01 eV of Gaussian smearing. The meta-GGA r²SCAN and the screened hybrid HSE06 each relaxed all the atoms, at a fixed lattice. Each cell is a periodic stack of 200 to 350 atoms or so, and a charge's images are corrected for in a model of layered dielectrics. Each charge has the lowest form that a search found near that site with the charge kept at the defect. Where a level lies outside the stack's gap, one of its charges is only metastable, and may lie several eV over a form that gives its carrier to the bands. A layer's band edges are calculated apart, in the same functional on a k-mesh, and lined up by the potential at its inner atoms. They are the bulk material's, and lack a thin layer's confinement, though a monolayer's are those of the lone sheet. A crystal's have r²SCAN's shift from spin–orbit coupling, which nothing else has, and a glass's lie in the tails of its bands. Against 10 measured levels of dangling bonds at Si and SiC under SiO₂, HSE06 was 0.58 eV off on average (28% of the gap). That failed our check, as it did no better between like cases than predicting no change. On Si its +1/0 levels were on average 0.31 eV too low (28%), and its 0/−1 levels 0.13 eV too high (12%). On SiC those of a C adatom over a second-layer C, which may not be the measured centre, were 2.01 eV too high (62%). Against 46 measured levels of main-group defects in bulk crystals, placed in the middle of such stacks' channels, HSE06 gave a value for 43, and was 0.13 eV off on average (7% of the gap). That missed our marks, but beat predicting no change between like cases. Against 24 measured levels of transition metals placed likewise, HSE06 was 0.18 eV off on average (13% of the gap). That passed our check. Against 7 measured valence offsets of heterojunctions, HSE06 was 0.12 eV off on average (23% of their size). That missed our marks, but beat predicting no change between like cases. HSE06's isotropic hyperfine couplings were a median of 22% from 9 measured ones. That missed our marks, but beat predicting no change between like cases."], "members": [{"member": "8.1 Å into the In₀.₅Ga₀.₅As from interface 1, the (001) interface of In₀.₅Ga₀.₅As under In₀.₅Al₀.₅As (at Ga61, which was bonded to four As)", "note": "In HSE06 these two charges are never the lowest together. In HSE06's charge +1 and 0 a neighbouring As has moved into the vacant site and left its own, which makes another defect. So a level between such a charge and another joins two different defects. A cell of twice the area moves HSE06's energy of charge +1 by +0.17 eV, so the values aren't converged to better than that.", "HSE06": 0.62, "HISS": 0.65, "TASK": 0.25, "r²SCAN": 0.23}, {"member": "5.1 Å into the In₀.₅Ga₀.₅As from interface 1, the (001) interface of In₀.₅Ga₀.₅As under In₀.₅Al₀.₅As (at Ga78, which was bonded to four As)", "note": "In HSE06 these two charges are never the lowest together. In HSE06's charge +3, +2, +1 and 0 a neighbouring As has moved into the vacant site and left its own, which makes another defect. So a level between such a charge and another joins two different defects. A cell of twice the area moves HSE06's energy of charge +1 by +0.16 eV, so the values aren't converged to better than that.", "HSE06": 0.6, "HISS": 0.6, "TASK": 0.24, "r²SCAN": 0.23}, {"member": "2.2 Å into the In₀.₅Ga₀.₅As from interface 1, the (001) interface of In₀.₅Ga₀.₅As under In₀.₅Al₀.₅As (at Ga93, which was bonded to four As)", "note": "In HSE06 these two charges are never the lowest together. In HSE06's charge +3, +2, +1 and 0 a neighbouring As has moved into the vacant site and left its own, which makes another defect. So a level between such a charge and another joins two different defects."}]}, {"quantity": "the level −1/−2, in eV over the valence edge of In₀.₅Ga₀.₅As", "methods_and_checks": ["Plane-wave PAW DFT, with waves that fade out about a cutoff of 510 eV and end at 561, the one k-point (¼, ¼, ¼) and 0.01 eV of Gaussian smearing. The meta-GGA r²SCAN and the screened hybrid HSE06 each relaxed all the atoms, at a fixed lattice. Each cell is a periodic stack of 200 to 350 atoms or so, and a charge's images are corrected for in a model of layered dielectrics. Each charge has the lowest form that a search found near that site with the charge kept at the defect. Where a level lies outside the stack's gap, one of its charges is only metastable, and may lie several eV over a form that gives its carrier to the bands. A layer's band edges are calculated apart, in the same functional on a k-mesh, and lined up by the potential at its inner atoms. They are the bulk material's, and lack a thin layer's confinement, though a monolayer's are those of the lone sheet. A crystal's have r²SCAN's shift from spin–orbit coupling, which nothing else has, and a glass's lie in the tails of its bands. Against 10 measured levels of dangling bonds at Si and SiC under SiO₂, HSE06 was 0.58 eV off on average (28% of the gap). That failed our check, as it did no better between like cases than predicting no change. On Si its +1/0 levels were on average 0.31 eV too low (28%), and its 0/−1 levels 0.13 eV too high (12%). On SiC those of a C adatom over a second-layer C, which may not be the measured centre, were 2.01 eV too high (62%). Against 46 measured levels of main-group defects in bulk crystals, placed in the middle of such stacks' channels, HSE06 gave a value for 43, and was 0.13 eV off on average (7% of the gap). That missed our marks, but beat predicting no change between like cases. Against 24 measured levels of transition metals placed likewise, HSE06 was 0.18 eV off on average (13% of the gap). That passed our check. Against 7 measured valence offsets of heterojunctions, HSE06 was 0.12 eV off on average (23% of their size). That missed our marks, but beat predicting no change between like cases. HSE06's isotropic hyperfine couplings were a median of 22% from 9 measured ones. That missed our marks, but beat predicting no change between like cases."], "members": [{"member": "8.1 Å into the In₀.₅Ga₀.₅As from interface 1, the (001) interface of In₀.₅Ga₀.₅As under In₀.₅Al₀.₅As (at Ga61, which was bonded to four As)", "note": "In HSE06 these two charges are never the lowest together. In HSE06's charge +1 and 0 a neighbouring As has moved into the vacant site and left its own, which makes another defect. So a level between such a charge and another joins two different defects. A cell of twice the area moves HSE06's energy of charge +1 by +0.17 eV, so the values aren't converged to better than that.", "HISS": 0.43, "TASK": 0.16, "r²SCAN": 0.05}, {"member": "5.1 Å into the In₀.₅Ga₀.₅As from interface 1, the (001) interface of In₀.₅Ga₀.₅As under In₀.₅Al₀.₅As (at Ga78, which was bonded to four As)", "note": "In HSE06 these two charges are never the lowest together. In HSE06's charge +3, +2, +1 and 0 a neighbouring As has moved into the vacant site and left its own, which makes another defect. So a level between such a charge and another joins two different defects. A cell of twice the area moves HSE06's energy of charge +1 by +0.16 eV, so the values aren't converged to better than that.", "HSE06": 0.23, "HISS": 0.49, "TASK": 0.17, "r²SCAN": 0.05}, {"member": "2.2 Å into the In₀.₅Ga₀.₅As from interface 1, the (001) interface of In₀.₅Ga₀.₅As under In₀.₅Al₀.₅As (at Ga93, which was bonded to four As)", "note": "In HSE06 these two charges are never the lowest together. In HSE06's charge +3, +2, +1 and 0 a neighbouring As has moved into the vacant site and left its own, which makes another defect. So a level between such a charge and another joins two different defects.", "HSE06": 0.23, "HISS": 0.48, "TASK": 0.17, "r²SCAN": 0.04}]}, {"quantity": "the level −2/−3, in eV over the valence edge of In₀.₅Ga₀.₅As", "methods_and_checks": ["Plane-wave PAW DFT, with waves that fade out about a cutoff of 510 eV and end at 561, the one k-point (¼, ¼, ¼) and 0.01 eV of Gaussian smearing. The meta-GGA r²SCAN and the screened hybrid HSE06 each relaxed all the atoms, at a fixed lattice. Each cell is a periodic stack of 200 to 350 atoms or so, and a charge's images are corrected for in a model of layered dielectrics. Each charge has the lowest form that a search found near that site with the charge kept at the defect. Where a level lies outside the stack's gap, one of its charges is only metastable, and may lie several eV over a form that gives its carrier to the bands. A layer's band edges are calculated apart, in the same functional on a k-mesh, and lined up by the potential at its inner atoms. They are the bulk material's, and lack a thin layer's confinement, though a monolayer's are those of the lone sheet. A crystal's have r²SCAN's shift from spin–orbit coupling, which nothing else has, and a glass's lie in the tails of its bands. Against 10 measured levels of dangling bonds at Si and SiC under SiO₂, HSE06 was 0.58 eV off on average (28% of the gap). That failed our check, as it did no better between like cases than predicting no change. On Si its +1/0 levels were on average 0.31 eV too low (28%), and its 0/−1 levels 0.13 eV too high (12%). On SiC those of a C adatom over a second-layer C, which may not be the measured centre, were 2.01 eV too high (62%). Against 46 measured levels of main-group defects in bulk crystals, placed in the middle of such stacks' channels, HSE06 gave a value for 43, and was 0.13 eV off on average (7% of the gap). That missed our marks, but beat predicting no change between like cases. Against 24 measured levels of transition metals placed likewise, HSE06 was 0.18 eV off on average (13% of the gap). That passed our check. Against 7 measured valence offsets of heterojunctions, HSE06 was 0.12 eV off on average (23% of their size). That missed our marks, but beat predicting no change between like cases. HSE06's isotropic hyperfine couplings were a median of 22% from 9 measured ones. That missed our marks, but beat predicting no change between like cases."], "members": [{"member": "8.1 Å into the In₀.₅Ga₀.₅As from interface 1, the (001) interface of In₀.₅Ga₀.₅As under In₀.₅Al₀.₅As (at Ga61, which was bonded to four As)", "note": "In HSE06 these two charges are never the lowest together. In HSE06's charge +1 and 0 a neighbouring As has moved into the vacant site and left its own, which makes another defect. So a level between such a charge and another joins two different defects. A cell of twice the area moves HSE06's energy of charge +1 by +0.17 eV, so the values aren't converged to better than that.", "HSE06": 0.54, "HISS": 0.7, "TASK": 0.52, "r²SCAN": 0.39}, {"member": "5.1 Å into the In₀.₅Ga₀.₅As from interface 1, the (001) interface of In₀.₅Ga₀.₅As under In₀.₅Al₀.₅As (at Ga78, which was bonded to four As)", "note": "In HSE06 these two charges are never the lowest together. In HSE06's charge +3, +2, +1 and 0 a neighbouring As has moved into the vacant site and left its own, which makes another defect. So a level between such a charge and another joins two different defects. A cell of twice the area moves HSE06's energy of charge +1 by +0.16 eV, so the values aren't converged to better than that.", "HSE06": 0.55, "HISS": 0.7, "TASK": 0.53, "r²SCAN": 0.4}, {"member": "2.2 Å into the In₀.₅Ga₀.₅As from interface 1, the (001) interface of In₀.₅Ga₀.₅As under In₀.₅Al₀.₅As (at Ga93, which was bonded to four As)", "note": "In HSE06's charge +3, +2, +1 and 0 a neighbouring As has moved into the vacant site and left its own, which makes another defect. So a level between such a charge and another joins two different defects.", "HSE06": 0.55, "HISS": 0.71, "TASK": 0.54, "r²SCAN": 0.39}], "agreement": {"margin": 0.05, "HISS against HSE06": {"on_each_member's_sign": {"agree": 3, "disagree": 0}, "on_each_pair's_order": {"agree": 0, "disagree": 0, "too_close_to_tell": 3}, "mean_difference": 0.157, "mean_absolute_difference_as_percent_of_the_mean_size": 28.7, "mean_absolute_difference_in_changes_between_members_as_percent_of_their_mean_size": null}, "TASK against HSE06": {"on_each_member's_sign": {"agree": 3, "disagree": 0}, "on_each_pair's_order": {"agree": 0, "disagree": 0, "too_close_to_tell": 3}, "mean_difference": -0.0167, "mean_absolute_difference_as_percent_of_the_mean_size": 3.0, "mean_absolute_difference_in_changes_between_members_as_percent_of_their_mean_size": null}, "r²SCAN against HSE06": {"on_each_member's_sign": {"agree": 3, "disagree": 0}, "on_each_pair's_order": {"agree": 0, "disagree": 0, "too_close_to_tell": 3}, "mean_difference": -0.153, "mean_absolute_difference_as_percent_of_the_mean_size": 28.0, "mean_absolute_difference_in_changes_between_members_as_percent_of_their_mean_size": null}}}, {"quantity": "the formation energy of charge +1, in eV, with atoms exchanged with their elements and the Fermi level at the valence edge of In₀.₅Ga₀.₅As", "methods_and_checks": ["Plane-wave PAW DFT, with waves that fade out about a cutoff of 510 eV and end at 561, the one k-point (¼, ¼, ¼) and 0.01 eV of Gaussian smearing. The meta-GGA r²SCAN and the screened hybrid HSE06 each relaxed all the atoms, at a fixed lattice. Each cell is a periodic stack of 200 to 350 atoms or so, and a charge's images are corrected for in a model of layered dielectrics. Each charge has the lowest form that a search found near that site with the charge kept at the defect. Where a level lies outside the stack's gap, one of its charges is only metastable, and may lie several eV over a form that gives its carrier to the bands. A layer's band edges are calculated apart, in the same functional on a k-mesh, and lined up by the potential at its inner atoms. They are the bulk material's, and lack a thin layer's confinement, though a monolayer's are those of the lone sheet. A crystal's have r²SCAN's shift from spin–orbit coupling, which nothing else has, and a glass's lie in the tails of its bands. Against 10 measured levels of dangling bonds at Si and SiC under SiO₂, HSE06 was 0.58 eV off on average (28% of the gap). That failed our check, as it did no better between like cases than predicting no change. On Si its +1/0 levels were on average 0.31 eV too low (28%), and its 0/−1 levels 0.13 eV too high (12%). On SiC those of a C adatom over a second-layer C, which may not be the measured centre, were 2.01 eV too high (62%). Against 46 measured levels of main-group defects in bulk crystals, placed in the middle of such stacks' channels, HSE06 gave a value for 43, and was 0.13 eV off on average (7% of the gap). That missed our marks, but beat predicting no change between like cases. Against 24 measured levels of transition metals placed likewise, HSE06 was 0.18 eV off on average (13% of the gap). That passed our check. Against 7 measured valence offsets of heterojunctions, HSE06 was 0.12 eV off on average (23% of their size). That missed our marks, but beat predicting no change between like cases. HSE06's isotropic hyperfine couplings were a median of 22% from 9 measured ones. That missed our marks, but beat predicting no change between like cases."], "members": [{"member": "8.1 Å into the In₀.₅Ga₀.₅As from interface 1, the (001) interface of In₀.₅Ga₀.₅As under In₀.₅Al₀.₅As (at Ga61, which was bonded to four As)", "note": "In HSE06's charge +1 and 0 a neighbouring As has moved into the vacant site and left its own, which makes another defect. So a level between such a charge and another joins two different defects. A cell of twice the area moves HSE06's energy of charge +1 by +0.17 eV, so the values aren't converged to better than that.", "HSE06": 2.59, "HISS": 2.94, "r²SCAN": 2.75}, {"member": "5.1 Å into the In₀.₅Ga₀.₅As from interface 1, the (001) interface of In₀.₅Ga₀.₅As under In₀.₅Al₀.₅As (at Ga78, which was bonded to four As)", "note": "In HSE06's charge +3, +2, +1 and 0 a neighbouring As has moved into the vacant site and left its own, which makes another defect. So a level between such a charge and another joins two different defects. A cell of twice the area moves HSE06's energy of charge +1 by +0.16 eV, so the values aren't converged to better than that.", "HSE06": 2.61, "HISS": 2.96, "r²SCAN": 2.77}, {"member": "2.2 Å into the In₀.₅Ga₀.₅As from interface 1, the (001) interface of In₀.₅Ga₀.₅As under In₀.₅Al₀.₅As (at Ga93, which was bonded to four As)", "note": "In HSE06's charge +3, +2, +1 and 0 a neighbouring As has moved into the vacant site and left its own, which makes another defect. So a level between such a charge and another joins two different defects.", "HSE06": 2.85, "HISS": 3.18, "r²SCAN": 3.02}], "agreement": {"margin": 0.05, "all methods": {"on_each_member's_sign": {"agree": 3, "disagree": 0}, "on_each_pair's_order": {"agree": 2, "disagree": 0, "too_close_to_tell": 1}}, "HISS against HSE06": {"on_each_member's_sign": {"agree": 3, "disagree": 0}, "on_each_pair's_order": {"agree": 2, "disagree": 0, "too_close_to_tell": 1}, "mean_difference": 0.343, "mean_absolute_difference_as_percent_of_the_mean_size": 12.8, "mean_absolute_difference_in_changes_between_members_as_percent_of_their_mean_size": 7.7}, "r²SCAN against HSE06": {"on_each_member's_sign": {"agree": 3, "disagree": 0}, "on_each_pair's_order": {"agree": 2, "disagree": 0, "too_close_to_tell": 1}, "mean_difference": 0.163, "mean_absolute_difference_as_percent_of_the_mean_size": 6.1, "mean_absolute_difference_in_changes_between_members_as_percent_of_their_mean_size": 3.8}}}, {"quantity": "the formation energy of charge 0, in eV, with atoms exchanged with their elements", "methods_and_checks": ["Plane-wave PAW DFT, with waves that fade out about a cutoff of 510 eV and end at 561, the one k-point (¼, ¼, ¼) and 0.01 eV of Gaussian smearing. The meta-GGA r²SCAN and the screened hybrid HSE06 each relaxed all the atoms, at a fixed lattice. Each cell is a periodic stack of 200 to 350 atoms or so, and a charge's images are corrected for in a model of layered dielectrics. Each charge has the lowest form that a search found near that site with the charge kept at the defect. Where a level lies outside the stack's gap, one of its charges is only metastable, and may lie several eV over a form that gives its carrier to the bands. A layer's band edges are calculated apart, in the same functional on a k-mesh, and lined up by the potential at its inner atoms. They are the bulk material's, and lack a thin layer's confinement, though a monolayer's are those of the lone sheet. A crystal's have r²SCAN's shift from spin–orbit coupling, which nothing else has, and a glass's lie in the tails of its bands. Against 10 measured levels of dangling bonds at Si and SiC under SiO₂, HSE06 was 0.58 eV off on average (28% of the gap). That failed our check, as it did no better between like cases than predicting no change. On Si its +1/0 levels were on average 0.31 eV too low (28%), and its 0/−1 levels 0.13 eV too high (12%). On SiC those of a C adatom over a second-layer C, which may not be the measured centre, were 2.01 eV too high (62%). Against 46 measured levels of main-group defects in bulk crystals, placed in the middle of such stacks' channels, HSE06 gave a value for 43, and was 0.13 eV off on average (7% of the gap). That missed our marks, but beat predicting no change between like cases. Against 24 measured levels of transition metals placed likewise, HSE06 was 0.18 eV off on average (13% of the gap). That passed our check. Against 7 measured valence offsets of heterojunctions, HSE06 was 0.12 eV off on average (23% of their size). That missed our marks, but beat predicting no change between like cases. HSE06's isotropic hyperfine couplings were a median of 22% from 9 measured ones. That missed our marks, but beat predicting no change between like cases."], "members": [{"member": "8.1 Å into the In₀.₅Ga₀.₅As from interface 1, the (001) interface of In₀.₅Ga₀.₅As under In₀.₅Al₀.₅As (at Ga61, which was bonded to four As)", "note": "In HSE06's charge +1 and 0 a neighbouring As has moved into the vacant site and left its own, which makes another defect. So a level between such a charge and another joins two different defects. A cell of twice the area moves HSE06's energy of charge +1 by +0.17 eV, so the values aren't converged to better than that.", "HSE06": 3.52, "HISS": 4.07, "r²SCAN": 3.41}, {"member": "5.1 Å into the In₀.₅Ga₀.₅As from interface 1, the (001) interface of In₀.₅Ga₀.₅As under In₀.₅Al₀.₅As (at Ga78, which was bonded to four As)", "note": "In HSE06's charge +3, +2, +1 and 0 a neighbouring As has moved into the vacant site and left its own, which makes another defect. So a level between such a charge and another joins two different defects. A cell of twice the area moves HSE06's energy of charge +1 by +0.16 eV, so the values aren't converged to better than that.", "HSE06": 3.54, "HISS": 4.09, "r²SCAN": 3.44}, {"member": "2.2 Å into the In₀.₅Ga₀.₅As from interface 1, the (001) interface of In₀.₅Ga₀.₅As under In₀.₅Al₀.₅As (at Ga93, which was bonded to four As)", "note": "In HSE06's charge +3, +2, +1 and 0 a neighbouring As has moved into the vacant site and left its own, which makes another defect. So a level between such a charge and another joins two different defects.", "HSE06": 3.61, "HISS": 4.16, "r²SCAN": 3.52}], "agreement": {"margin": 0.05, "all methods": {"on_each_member's_sign": {"agree": 3, "disagree": 0}, "on_each_pair's_order": {"agree": 2, "disagree": 0, "too_close_to_tell": 1}}, "HISS against HSE06": {"on_each_member's_sign": {"agree": 3, "disagree": 0}, "on_each_pair's_order": {"agree": 2, "disagree": 0, "too_close_to_tell": 1}, "mean_difference": 0.55, "mean_absolute_difference_as_percent_of_the_mean_size": 15.5, "mean_absolute_difference_in_changes_between_members_as_percent_of_their_mean_size": 0.0}, "r²SCAN against HSE06": {"on_each_member's_sign": {"agree": 3, "disagree": 0}, "on_each_pair's_order": {"agree": 2, "disagree": 0, "too_close_to_tell": 1}, "mean_difference": -0.1, "mean_absolute_difference_as_percent_of_the_mean_size": 2.8, "mean_absolute_difference_in_changes_between_members_as_percent_of_their_mean_size": 22.2}}}, {"quantity": "the formation energy of charge −1, in eV, with atoms exchanged with their elements and the Fermi level at the valence edge of In₀.₅Ga₀.₅As", "methods_and_checks": ["Plane-wave PAW DFT, with waves that fade out about a cutoff of 510 eV and end at 561, the one k-point (¼, ¼, ¼) and 0.01 eV of Gaussian smearing. The meta-GGA r²SCAN and the screened hybrid HSE06 each relaxed all the atoms, at a fixed lattice. Each cell is a periodic stack of 200 to 350 atoms or so, and a charge's images are corrected for in a model of layered dielectrics. Each charge has the lowest form that a search found near that site with the charge kept at the defect. Where a level lies outside the stack's gap, one of its charges is only metastable, and may lie several eV over a form that gives its carrier to the bands. A layer's band edges are calculated apart, in the same functional on a k-mesh, and lined up by the potential at its inner atoms. They are the bulk material's, and lack a thin layer's confinement, though a monolayer's are those of the lone sheet. A crystal's have r²SCAN's shift from spin–orbit coupling, which nothing else has, and a glass's lie in the tails of its bands. Against 10 measured levels of dangling bonds at Si and SiC under SiO₂, HSE06 was 0.58 eV off on average (28% of the gap). That failed our check, as it did no better between like cases than predicting no change. On Si its +1/0 levels were on average 0.31 eV too low (28%), and its 0/−1 levels 0.13 eV too high (12%). On SiC those of a C adatom over a second-layer C, which may not be the measured centre, were 2.01 eV too high (62%). Against 46 measured levels of main-group defects in bulk crystals, placed in the middle of such stacks' channels, HSE06 gave a value for 43, and was 0.13 eV off on average (7% of the gap). That missed our marks, but beat predicting no change between like cases. Against 24 measured levels of transition metals placed likewise, HSE06 was 0.18 eV off on average (13% of the gap). That passed our check. Against 7 measured valence offsets of heterojunctions, HSE06 was 0.12 eV off on average (23% of their size). That missed our marks, but beat predicting no change between like cases. HSE06's isotropic hyperfine couplings were a median of 22% from 9 measured ones. That missed our marks, but beat predicting no change between like cases."], "members": [{"member": "8.1 Å into the In₀.₅Ga₀.₅As from interface 1, the (001) interface of In₀.₅Ga₀.₅As under In₀.₅Al₀.₅As (at Ga61, which was bonded to four As)", "note": "In HSE06's charge +1 and 0 a neighbouring As has moved into the vacant site and left its own, which makes another defect. So a level between such a charge and another joins two different defects. A cell of twice the area moves HSE06's energy of charge +1 by +0.17 eV, so the values aren't converged to better than that.", "HSE06": 4.14, "HISS": 4.72, "r²SCAN": 3.64}, {"member": "5.1 Å into the In₀.₅Ga₀.₅As from interface 1, the (001) interface of In₀.₅Ga₀.₅As under In₀.₅Al₀.₅As (at Ga78, which was bonded to four As)", "note": "In HSE06's charge +3, +2, +1 and 0 a neighbouring As has moved into the vacant site and left its own, which makes another defect. So a level between such a charge and another joins two different defects. A cell of twice the area moves HSE06's energy of charge +1 by +0.16 eV, so the values aren't converged to better than that.", "HSE06": 4.14, "HISS": 4.68, "r²SCAN": 3.66}, {"member": "2.2 Å into the In₀.₅Ga₀.₅As from interface 1, the (001) interface of In₀.₅Ga₀.₅As under In₀.₅Al₀.₅As (at Ga93, which was bonded to four As)", "note": "In HSE06's charge +3, +2, +1 and 0 a neighbouring As has moved into the vacant site and left its own, which makes another defect. So a level between such a charge and another joins two different defects.", "HSE06": 4.18, "HISS": 4.73, "r²SCAN": 3.73}], "agreement": {"margin": 0.05, "all methods": {"on_each_member's_sign": {"agree": 3, "disagree": 0}, "on_each_pair's_order": {"agree": 0, "disagree": 0, "too_close_to_tell": 3}}, "HISS against HSE06": {"on_each_member's_sign": {"agree": 3, "disagree": 0}, "on_each_pair's_order": {"agree": 0, "disagree": 0, "too_close_to_tell": 3}, "mean_difference": 0.557, "mean_absolute_difference_as_percent_of_the_mean_size": 13.4, "mean_absolute_difference_in_changes_between_members_as_percent_of_their_mean_size": null}, "r²SCAN against HSE06": {"on_each_member's_sign": {"agree": 3, "disagree": 0}, "on_each_pair's_order": {"agree": 0, "disagree": 0, "too_close_to_tell": 3}, "mean_difference": -0.477, "mean_absolute_difference_as_percent_of_the_mean_size": 11.5, "mean_absolute_difference_in_changes_between_members_as_percent_of_their_mean_size": null}}}, {"quantity": "the formation energy of charge −2, in eV, with atoms exchanged with their elements and the Fermi level at the valence edge of In₀.₅Ga₀.₅As", "methods_and_checks": ["Plane-wave PAW DFT, with waves that fade out about a cutoff of 510 eV and end at 561, the one k-point (¼, ¼, ¼) and 0.01 eV of Gaussian smearing. The meta-GGA r²SCAN and the screened hybrid HSE06 each relaxed all the atoms, at a fixed lattice. Each cell is a periodic stack of 200 to 350 atoms or so, and a charge's images are corrected for in a model of layered dielectrics. Each charge has the lowest form that a search found near that site with the charge kept at the defect. Where a level lies outside the stack's gap, one of its charges is only metastable, and may lie several eV over a form that gives its carrier to the bands. A layer's band edges are calculated apart, in the same functional on a k-mesh, and lined up by the potential at its inner atoms. They are the bulk material's, and lack a thin layer's confinement, though a monolayer's are those of the lone sheet. A crystal's have r²SCAN's shift from spin–orbit coupling, which nothing else has, and a glass's lie in the tails of its bands. Against 10 measured levels of dangling bonds at Si and SiC under SiO₂, HSE06 was 0.58 eV off on average (28% of the gap). That failed our check, as it did no better between like cases than predicting no change. On Si its +1/0 levels were on average 0.31 eV too low (28%), and its 0/−1 levels 0.13 eV too high (12%). On SiC those of a C adatom over a second-layer C, which may not be the measured centre, were 2.01 eV too high (62%). Against 46 measured levels of main-group defects in bulk crystals, placed in the middle of such stacks' channels, HSE06 gave a value for 43, and was 0.13 eV off on average (7% of the gap). That missed our marks, but beat predicting no change between like cases. Against 24 measured levels of transition metals placed likewise, HSE06 was 0.18 eV off on average (13% of the gap). That passed our check. Against 7 measured valence offsets of heterojunctions, HSE06 was 0.12 eV off on average (23% of their size). That missed our marks, but beat predicting no change between like cases. HSE06's isotropic hyperfine couplings were a median of 22% from 9 measured ones. That missed our marks, but beat predicting no change between like cases."], "members": [{"member": "8.1 Å into the In₀.₅Ga₀.₅As from interface 1, the (001) interface of In₀.₅Ga₀.₅As under In₀.₅Al₀.₅As (at Ga61, which was bonded to four As)", "note": "In HSE06's charge +1 and 0 a neighbouring As has moved into the vacant site and left its own, which makes another defect. So a level between such a charge and another joins two different defects. A cell of twice the area moves HSE06's energy of charge +1 by +0.17 eV, so the values aren't converged to better than that.", "HSE06": 4.35, "HISS": 5.15, "r²SCAN": 3.69}, {"member": "5.1 Å into the In₀.₅Ga₀.₅As from interface 1, the (001) interface of In₀.₅Ga₀.₅As under In₀.₅Al₀.₅As (at Ga78, which was bonded to four As)", "note": "In HSE06's charge +3, +2, +1 and 0 a neighbouring As has moved into the vacant site and left its own, which makes another defect. So a level between such a charge and another joins two different defects. A cell of twice the area moves HSE06's energy of charge +1 by +0.16 eV, so the values aren't converged to better than that.", "HSE06": 4.37, "HISS": 5.17, "r²SCAN": 3.71}, {"member": "2.2 Å into the In₀.₅Ga₀.₅As from interface 1, the (001) interface of In₀.₅Ga₀.₅As under In₀.₅Al₀.₅As (at Ga93, which was bonded to four As)", "note": "In HSE06's charge +3, +2, +1 and 0 a neighbouring As has moved into the vacant site and left its own, which makes another defect. So a level between such a charge and another joins two different defects.", "HSE06": 4.42, "HISS": 5.21, "r²SCAN": 3.77}], "agreement": {"margin": 0.05, "all methods": {"on_each_member's_sign": {"agree": 3, "disagree": 0}, "on_each_pair's_order": {"agree": 1, "disagree": 0, "too_close_to_tell": 2}}, "HISS against HSE06": {"on_each_member's_sign": {"agree": 3, "disagree": 0}, "on_each_pair's_order": {"agree": 1, "disagree": 0, "too_close_to_tell": 2}, "mean_difference": 0.797, "mean_absolute_difference_as_percent_of_the_mean_size": 18.2, "mean_absolute_difference_in_changes_between_members_as_percent_of_their_mean_size": null}, "r²SCAN against HSE06": {"on_each_member's_sign": {"agree": 3, "disagree": 0}, "on_each_pair's_order": {"agree": 1, "disagree": 0, "too_close_to_tell": 2}, "mean_difference": -0.657, "mean_absolute_difference_as_percent_of_the_mean_size": 15.0, "mean_absolute_difference_in_changes_between_members_as_percent_of_their_mean_size": null}}}, {"quantity": "the formation energy of charge −3, in eV, with atoms exchanged with their elements and the Fermi level at the valence edge of In₀.₅Ga₀.₅As", "methods_and_checks": ["Plane-wave PAW DFT, with waves that fade out about a cutoff of 510 eV and end at 561, the one k-point (¼, ¼, ¼) and 0.01 eV of Gaussian smearing. The meta-GGA r²SCAN and the screened hybrid HSE06 each relaxed all the atoms, at a fixed lattice. Each cell is a periodic stack of 200 to 350 atoms or so, and a charge's images are corrected for in a model of layered dielectrics. Each charge has the lowest form that a search found near that site with the charge kept at the defect. Where a level lies outside the stack's gap, one of its charges is only metastable, and may lie several eV over a form that gives its carrier to the bands. A layer's band edges are calculated apart, in the same functional on a k-mesh, and lined up by the potential at its inner atoms. They are the bulk material's, and lack a thin layer's confinement, though a monolayer's are those of the lone sheet. A crystal's have r²SCAN's shift from spin–orbit coupling, which nothing else has, and a glass's lie in the tails of its bands. Against 10 measured levels of dangling bonds at Si and SiC under SiO₂, HSE06 was 0.58 eV off on average (28% of the gap). That failed our check, as it did no better between like cases than predicting no change. On Si its +1/0 levels were on average 0.31 eV too low (28%), and its 0/−1 levels 0.13 eV too high (12%). On SiC those of a C adatom over a second-layer C, which may not be the measured centre, were 2.01 eV too high (62%). Against 46 measured levels of main-group defects in bulk crystals, placed in the middle of such stacks' channels, HSE06 gave a value for 43, and was 0.13 eV off on average (7% of the gap). That missed our marks, but beat predicting no change between like cases. Against 24 measured levels of transition metals placed likewise, HSE06 was 0.18 eV off on average (13% of the gap). That passed our check. Against 7 measured valence offsets of heterojunctions, HSE06 was 0.12 eV off on average (23% of their size). That missed our marks, but beat predicting no change between like cases. HSE06's isotropic hyperfine couplings were a median of 22% from 9 measured ones. That missed our marks, but beat predicting no change between like cases."], "members": [{"member": "8.1 Å into the In₀.₅Ga₀.₅As from interface 1, the (001) interface of In₀.₅Ga₀.₅As under In₀.₅Al₀.₅As (at Ga61, which was bonded to four As)", "note": "In HSE06's charge +1 and 0 a neighbouring As has moved into the vacant site and left its own, which makes another defect. So a level between such a charge and another joins two different defects. A cell of twice the area moves HSE06's energy of charge +1 by +0.17 eV, so the values aren't converged to better than that.", "HSE06": 4.89, "HISS": 5.85, "r²SCAN": 4.08}, {"member": "5.1 Å into the In₀.₅Ga₀.₅As from interface 1, the (001) interface of In₀.₅Ga₀.₅As under In₀.₅Al₀.₅As (at Ga78, which was bonded to four As)", "note": "In HSE06's charge +3, +2, +1 and 0 a neighbouring As has moved into the vacant site and left its own, which makes another defect. So a level between such a charge and another joins two different defects. A cell of twice the area moves HSE06's energy of charge +1 by +0.16 eV, so the values aren't converged to better than that.", "HSE06": 4.92, "HISS": 5.88, "r²SCAN": 4.11}, {"member": "2.2 Å into the In₀.₅Ga₀.₅As from interface 1, the (001) interface of In₀.₅Ga₀.₅As under In₀.₅Al₀.₅As (at Ga93, which was bonded to four As)", "note": "In HSE06's charge +3, +2, +1 and 0 a neighbouring As has moved into the vacant site and left its own, which makes another defect. So a level between such a charge and another joins two different defects.", "HSE06": 4.97, "HISS": 5.92, "r²SCAN": 4.16}], "agreement": {"margin": 0.05, "all methods": {"on_each_member's_sign": {"agree": 3, "disagree": 0}, "on_each_pair's_order": {"agree": 1, "disagree": 0, "too_close_to_tell": 2}}, "HISS against HSE06": {"on_each_member's_sign": {"agree": 3, "disagree": 0}, "on_each_pair's_order": {"agree": 1, "disagree": 0, "too_close_to_tell": 2}, "mean_difference": 0.957, "mean_absolute_difference_as_percent_of_the_mean_size": 19.4, "mean_absolute_difference_in_changes_between_members_as_percent_of_their_mean_size": 12.5}, "r²SCAN against HSE06": {"on_each_member's_sign": {"agree": 3, "disagree": 0}, "on_each_pair's_order": {"agree": 1, "disagree": 0, "too_close_to_tell": 2}, "mean_difference": -0.81, "mean_absolute_difference_as_percent_of_the_mean_size": 16.4, "mean_absolute_difference_in_changes_between_members_as_percent_of_their_mean_size": 0.0}}}, {"quantity": "the level +3/+2, in eV over the valence edge of In₀.₅Ga₀.₅As", "methods_and_checks": ["Plane-wave PAW DFT, with waves that fade out about a cutoff of 510 eV and end at 561, the one k-point (¼, ¼, ¼) and 0.01 eV of Gaussian smearing. The meta-GGA r²SCAN and the screened hybrid HSE06 each relaxed all the atoms, at a fixed lattice. Each cell is a periodic stack of 200 to 350 atoms or so, and a charge's images are corrected for in a model of layered dielectrics. Each charge has the lowest form that a search found near that site with the charge kept at the defect. Where a level lies outside the stack's gap, one of its charges is only metastable, and may lie several eV over a form that gives its carrier to the bands. A layer's band edges are calculated apart, in the same functional on a k-mesh, and lined up by the potential at its inner atoms. They are the bulk material's, and lack a thin layer's confinement, though a monolayer's are those of the lone sheet. A crystal's have r²SCAN's shift from spin–orbit coupling, which nothing else has, and a glass's lie in the tails of its bands. Against 10 measured levels of dangling bonds at Si and SiC under SiO₂, HSE06 was 0.58 eV off on average (28% of the gap). That failed our check, as it did no better between like cases than predicting no change. On Si its +1/0 levels were on average 0.31 eV too low (28%), and its 0/−1 levels 0.13 eV too high (12%). On SiC those of a C adatom over a second-layer C, which may not be the measured centre, were 2.01 eV too high (62%). Against 46 measured levels of main-group defects in bulk crystals, placed in the middle of such stacks' channels, HSE06 gave a value for 43, and was 0.13 eV off on average (7% of the gap). That missed our marks, but beat predicting no change between like cases. Against 24 measured levels of transition metals placed likewise, HSE06 was 0.18 eV off on average (13% of the gap). That passed our check. Against 7 measured valence offsets of heterojunctions, HSE06 was 0.12 eV off on average (23% of their size). That missed our marks, but beat predicting no change between like cases. HSE06's isotropic hyperfine couplings were a median of 22% from 9 measured ones. That missed our marks, but beat predicting no change between like cases."], "members": [{"member": "5.1 Å into the In₀.₅Ga₀.₅As from interface 1, the (001) interface of In₀.₅Ga₀.₅As under In₀.₅Al₀.₅As (at Ga78, which was bonded to four As)", "note": "In HSE06 these two charges are never the lowest together. In HSE06's charge +3, +2, +1 and 0 a neighbouring As has moved into the vacant site and left its own, which makes another defect. So a level between such a charge and another joins two different defects. A cell of twice the area moves HSE06's energy of charge +1 by +0.16 eV, so the values aren't converged to better than that.", "HSE06": 0.12, "HISS": 0.34, "TASK": -0.08}, {"member": "2.2 Å into the In₀.₅Ga₀.₅As from interface 1, the (001) interface of In₀.₅Ga₀.₅As under In₀.₅Al₀.₅As (at Ga93, which was bonded to four As)", "note": "In HSE06 these two charges are never the lowest together. In HSE06's charge +3, +2, +1 and 0 a neighbouring As has moved into the vacant site and left its own, which makes another defect. So a level between such a charge and another joins two different defects.", "HSE06": 0.13, "HISS": 0.33, "TASK": -0.08}], "agreement": {"margin": 0.05, "HISS against HSE06": {"on_each_member's_sign": {"agree": 2, "disagree": 0}, "on_each_pair's_order": {"agree": 0, "disagree": 0, "too_close_to_tell": 1}, "mean_absolute_difference_as_percent_of_the_mean_size": 168.0, "mean_absolute_difference_in_changes_between_members_as_percent_of_their_mean_size": null}, "TASK against HSE06": {"on_each_member's_sign": {"agree": 0, "disagree": 2}, "on_each_pair's_order": {"agree": 0, "disagree": 0, "too_close_to_tell": 1}, "mean_difference": -0.205, "mean_absolute_difference_as_percent_of_the_mean_size": 164.0, "mean_absolute_difference_in_changes_between_members_as_percent_of_their_mean_size": null}}}, {"quantity": "the level +3/+1, in eV over the valence edge of In₀.₅Ga₀.₅As", "methods_and_checks": ["Plane-wave PAW DFT, with waves that fade out about a cutoff of 510 eV and end at 561, the one k-point (¼, ¼, ¼) and 0.01 eV of Gaussian smearing. The meta-GGA r²SCAN and the screened hybrid HSE06 each relaxed all the atoms, at a fixed lattice. Each cell is a periodic stack of 200 to 350 atoms or so, and a charge's images are corrected for in a model of layered dielectrics. Each charge has the lowest form that a search found near that site with the charge kept at the defect. Where a level lies outside the stack's gap, one of its charges is only metastable, and may lie several eV over a form that gives its carrier to the bands. A layer's band edges are calculated apart, in the same functional on a k-mesh, and lined up by the potential at its inner atoms. They are the bulk material's, and lack a thin layer's confinement, though a monolayer's are those of the lone sheet. A crystal's have r²SCAN's shift from spin–orbit coupling, which nothing else has, and a glass's lie in the tails of its bands. Against 10 measured levels of dangling bonds at Si and SiC under SiO₂, HSE06 was 0.58 eV off on average (28% of the gap). That failed our check, as it did no better between like cases than predicting no change. On Si its +1/0 levels were on average 0.31 eV too low (28%), and its 0/−1 levels 0.13 eV too high (12%). On SiC those of a C adatom over a second-layer C, which may not be the measured centre, were 2.01 eV too high (62%). Against 46 measured levels of main-group defects in bulk crystals, placed in the middle of such stacks' channels, HSE06 gave a value for 43, and was 0.13 eV off on average (7% of the gap). That missed our marks, but beat predicting no change between like cases. Against 24 measured levels of transition metals placed likewise, HSE06 was 0.18 eV off on average (13% of the gap). That passed our check. Against 7 measured valence offsets of heterojunctions, HSE06 was 0.12 eV off on average (23% of their size). That missed our marks, but beat predicting no change between like cases. HSE06's isotropic hyperfine couplings were a median of 22% from 9 measured ones. That missed our marks, but beat predicting no change between like cases."], "members": [{"member": "5.1 Å into the In₀.₅Ga₀.₅As from interface 1, the (001) interface of In₀.₅Ga₀.₅As under In₀.₅Al₀.₅As (at Ga78, which was bonded to four As)", "note": "In HSE06's charge +3, +2, +1 and 0 a neighbouring As has moved into the vacant site and left its own, which makes another defect. So a level between such a charge and another joins two different defects. A cell of twice the area moves HSE06's energy of charge +1 by +0.16 eV, so the values aren't converged to better than that.", "HISS": -0.04, "TASK": -0.38, "r²SCAN": -0.44}, {"member": "2.2 Å into the In₀.₅Ga₀.₅As from interface 1, the (001) interface of In₀.₅Ga₀.₅As under In₀.₅Al₀.₅As (at Ga93, which was bonded to four As)", "note": "In HSE06's charge +3, +2, +1 and 0 a neighbouring As has moved into the vacant site and left its own, which makes another defect. So a level between such a charge and another joins two different defects.", "HSE06": -0.12, "HISS": 0.04, "TASK": -0.31, "r²SCAN": -0.34}]}, {"quantity": "the level +2/+1, in eV over the valence edge of In₀.₅Ga₀.₅As", "methods_and_checks": ["Plane-wave PAW DFT, with waves that fade out about a cutoff of 510 eV and end at 561, the one k-point (¼, ¼, ¼) and 0.01 eV of Gaussian smearing. The meta-GGA r²SCAN and the screened hybrid HSE06 each relaxed all the atoms, at a fixed lattice. Each cell is a periodic stack of 200 to 350 atoms or so, and a charge's images are corrected for in a model of layered dielectrics. Each charge has the lowest form that a search found near that site with the charge kept at the defect. Where a level lies outside the stack's gap, one of its charges is only metastable, and may lie several eV over a form that gives its carrier to the bands. A layer's band edges are calculated apart, in the same functional on a k-mesh, and lined up by the potential at its inner atoms. They are the bulk material's, and lack a thin layer's confinement, though a monolayer's are those of the lone sheet. A crystal's have r²SCAN's shift from spin–orbit coupling, which nothing else has, and a glass's lie in the tails of its bands. Against 10 measured levels of dangling bonds at Si and SiC under SiO₂, HSE06 was 0.58 eV off on average (28% of the gap). That failed our check, as it did no better between like cases than predicting no change. On Si its +1/0 levels were on average 0.31 eV too low (28%), and its 0/−1 levels 0.13 eV too high (12%). On SiC those of a C adatom over a second-layer C, which may not be the measured centre, were 2.01 eV too high (62%). Against 46 measured levels of main-group defects in bulk crystals, placed in the middle of such stacks' channels, HSE06 gave a value for 43, and was 0.13 eV off on average (7% of the gap). That missed our marks, but beat predicting no change between like cases. Against 24 measured levels of transition metals placed likewise, HSE06 was 0.18 eV off on average (13% of the gap). That passed our check. Against 7 measured valence offsets of heterojunctions, HSE06 was 0.12 eV off on average (23% of their size). That missed our marks, but beat predicting no change between like cases. HSE06's isotropic hyperfine couplings were a median of 22% from 9 measured ones. That missed our marks, but beat predicting no change between like cases."], "members": [{"member": "5.1 Å into the In₀.₅Ga₀.₅As from interface 1, the (001) interface of In₀.₅Ga₀.₅As under In₀.₅Al₀.₅As (at Ga78, which was bonded to four As)", "note": "In HSE06 these two charges are never the lowest together. In HSE06's charge +3, +2, +1 and 0 a neighbouring As has moved into the vacant site and left its own, which makes another defect. So a level between such a charge and another joins two different defects. A cell of twice the area moves HSE06's energy of charge +1 by +0.16 eV, so the values aren't converged to better than that.", "HISS": -0.43, "TASK": -0.67}, {"member": "2.2 Å into the In₀.₅Ga₀.₅As from interface 1, the (001) interface of In₀.₅Ga₀.₅As under In₀.₅Al₀.₅As (at Ga93, which was bonded to four As)", "note": "In HSE06 these two charges are never the lowest together. In HSE06's charge +3, +2, +1 and 0 a neighbouring As has moved into the vacant site and left its own, which makes another defect. So a level between such a charge and another joins two different defects.", "HSE06": -0.37, "HISS": -0.24, "TASK": -0.53}]}, {"quantity": "the formation energy of charge +3, in eV, with atoms exchanged with their elements and the Fermi level at the valence edge of In₀.₅Ga₀.₅As", "methods_and_checks": ["Plane-wave PAW DFT, with waves that fade out about a cutoff of 510 eV and end at 561, the one k-point (¼, ¼, ¼) and 0.01 eV of Gaussian smearing. The meta-GGA r²SCAN and the screened hybrid HSE06 each relaxed all the atoms, at a fixed lattice. Each cell is a periodic stack of 200 to 350 atoms or so, and a charge's images are corrected for in a model of layered dielectrics. Each charge has the lowest form that a search found near that site with the charge kept at the defect. Where a level lies outside the stack's gap, one of its charges is only metastable, and may lie several eV over a form that gives its carrier to the bands. A layer's band edges are calculated apart, in the same functional on a k-mesh, and lined up by the potential at its inner atoms. They are the bulk material's, and lack a thin layer's confinement, though a monolayer's are those of the lone sheet. A crystal's have r²SCAN's shift from spin–orbit coupling, which nothing else has, and a glass's lie in the tails of its bands. Against 10 measured levels of dangling bonds at Si and SiC under SiO₂, HSE06 was 0.58 eV off on average (28% of the gap). That failed our check, as it did no better between like cases than predicting no change. On Si its +1/0 levels were on average 0.31 eV too low (28%), and its 0/−1 levels 0.13 eV too high (12%). On SiC those of a C adatom over a second-layer C, which may not be the measured centre, were 2.01 eV too high (62%). Against 46 measured levels of main-group defects in bulk crystals, placed in the middle of such stacks' channels, HSE06 gave a value for 43, and was 0.13 eV off on average (7% of the gap). That missed our marks, but beat predicting no change between like cases. Against 24 measured levels of transition metals placed likewise, HSE06 was 0.18 eV off on average (13% of the gap). That passed our check. Against 7 measured valence offsets of heterojunctions, HSE06 was 0.12 eV off on average (23% of their size). That missed our marks, but beat predicting no change between like cases. HSE06's isotropic hyperfine couplings were a median of 22% from 9 measured ones. That missed our marks, but beat predicting no change between like cases."], "members": [{"member": "5.1 Å into the In₀.₅Ga₀.₅As from interface 1, the (001) interface of In₀.₅Ga₀.₅As under In₀.₅Al₀.₅As (at Ga78, which was bonded to four As)", "note": "In HSE06's charge +3, +2, +1 and 0 a neighbouring As has moved into the vacant site and left its own, which makes another defect. So a level between such a charge and another joins two different defects. A cell of twice the area moves HSE06's energy of charge +1 by +0.16 eV, so the values aren't converged to better than that.", "HSE06": 3.06, "HISS": 3.04, "r²SCAN": 3.66}, {"member": "2.2 Å into the In₀.₅Ga₀.₅As from interface 1, the (001) interface of In₀.₅Ga₀.₅As under In₀.₅Al₀.₅As (at Ga93, which was bonded to four As)", "note": "In HSE06's charge +3, +2, +1 and 0 a neighbouring As has moved into the vacant site and left its own, which makes another defect. So a level between such a charge and another joins two different defects.", "HSE06": 3.1, "HISS": 3.09, "r²SCAN": 3.71}], "agreement": {"margin": 0.05, "all methods": {"on_each_member's_sign": {"agree": 2, "disagree": 0}, "on_each_pair's_order": {"agree": 0, "disagree": 0, "too_close_to_tell": 1}}, "HISS against HSE06": {"on_each_member's_sign": {"agree": 2, "disagree": 0}, "on_each_pair's_order": {"agree": 0, "disagree": 0, "too_close_to_tell": 1}, "mean_difference": -0.015, "mean_absolute_difference_as_percent_of_the_mean_size": 0.5, "mean_absolute_difference_in_changes_between_members_as_percent_of_their_mean_size": null}, "r²SCAN against HSE06": {"on_each_member's_sign": {"agree": 2, "disagree": 0}, "on_each_pair's_order": {"agree": 0, "disagree": 0, "too_close_to_tell": 1}, "mean_difference": 0.605, "mean_absolute_difference_as_percent_of_the_mean_size": 19.6, "mean_absolute_difference_in_changes_between_members_as_percent_of_their_mean_size": null}}}, {"quantity": "the formation energy of charge +2, in eV, with atoms exchanged with their elements and the Fermi level at the valence edge of In₀.₅Ga₀.₅As", "methods_and_checks": ["Plane-wave PAW DFT, with waves that fade out about a cutoff of 510 eV and end at 561, the one k-point (¼, ¼, ¼) and 0.01 eV of Gaussian smearing. The meta-GGA r²SCAN and the screened hybrid HSE06 each relaxed all the atoms, at a fixed lattice. Each cell is a periodic stack of 200 to 350 atoms or so, and a charge's images are corrected for in a model of layered dielectrics. Each charge has the lowest form that a search found near that site with the charge kept at the defect. Where a level lies outside the stack's gap, one of its charges is only metastable, and may lie several eV over a form that gives its carrier to the bands. A layer's band edges are calculated apart, in the same functional on a k-mesh, and lined up by the potential at its inner atoms. They are the bulk material's, and lack a thin layer's confinement, though a monolayer's are those of the lone sheet. A crystal's have r²SCAN's shift from spin–orbit coupling, which nothing else has, and a glass's lie in the tails of its bands. Against 10 measured levels of dangling bonds at Si and SiC under SiO₂, HSE06 was 0.58 eV off on average (28% of the gap). That failed our check, as it did no better between like cases than predicting no change. On Si its +1/0 levels were on average 0.31 eV too low (28%), and its 0/−1 levels 0.13 eV too high (12%). On SiC those of a C adatom over a second-layer C, which may not be the measured centre, were 2.01 eV too high (62%). Against 46 measured levels of main-group defects in bulk crystals, placed in the middle of such stacks' channels, HSE06 gave a value for 43, and was 0.13 eV off on average (7% of the gap). That missed our marks, but beat predicting no change between like cases. Against 24 measured levels of transition metals placed likewise, HSE06 was 0.18 eV off on average (13% of the gap). That passed our check. Against 7 measured valence offsets of heterojunctions, HSE06 was 0.12 eV off on average (23% of their size). That missed our marks, but beat predicting no change between like cases. HSE06's isotropic hyperfine couplings were a median of 22% from 9 measured ones. That missed our marks, but beat predicting no change between like cases."], "members": [{"member": "5.1 Å into the In₀.₅Ga₀.₅As from interface 1, the (001) interface of In₀.₅Ga₀.₅As under In₀.₅Al₀.₅As (at Ga78, which was bonded to four As)", "note": "In HSE06's charge +3, +2, +1 and 0 a neighbouring As has moved into the vacant site and left its own, which makes another defect. So a level between such a charge and another joins two different defects. A cell of twice the area moves HSE06's energy of charge +1 by +0.16 eV, so the values aren't converged to better than that.", "HSE06": 3.18, "HISS": 3.39}, {"member": "2.2 Å into the In₀.₅Ga₀.₅As from interface 1, the (001) interface of In₀.₅Ga₀.₅As under In₀.₅Al₀.₅As (at Ga93, which was bonded to four As)", "note": "In HSE06's charge +3, +2, +1 and 0 a neighbouring As has moved into the vacant site and left its own, which makes another defect. So a level between such a charge and another joins two different defects.", "HSE06": 3.22, "HISS": 3.42}], "agreement": {"margin": 0.05, "HISS against HSE06": {"on_each_member's_sign": {"agree": 2, "disagree": 0}, "on_each_pair's_order": {"agree": 0, "disagree": 0, "too_close_to_tell": 1}, "mean_difference": 0.205, "mean_absolute_difference_as_percent_of_the_mean_size": 6.4, "mean_absolute_difference_in_changes_between_members_as_percent_of_their_mean_size": null}}}]}